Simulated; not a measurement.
{"formula": "BaGd2Mn2O7", "space_group": "P4_2/mnm", "property": "electric field gradients and quadrupole couplings", "method": {"name": "r²SCAN+U (U = 1.7 eV on Mn)", "program": "dft", "known_error": "In our tests on 74 crystals, none a known magnet or with a U, 83 quadrupole couplings lay typically 10% from the measured ones, but small ones can be far off, and in four salts with nearly degenerate d orbitals Fe's Mössbauer splittings were mostly 1.6 to 3 times too large."}, "notes": ["Spin–orbit coupling is left out, which can move the gradients at and beside Gd. In our tests it moved some heavy elements' by next to nothing, and Bi's in Bi₂Se₃ by over half.", "The gradients are those of the magnetic state, whose order, uneven filling of the orbitals or slight distortion can give a site a gradient or an asymmetry that the structure's symmetry forbids.", "The remaining notes are on the crystal's structure and ground state.", "r²SCAN+U can choose the wrong magnetic order, or give one to a crystal that really has none."], "caution": "Some of these results are doubtful; see the notes after them.", "structure": {"cell": {"a": 5.568, "c": 19.903}, "sites": [["Ba", "4f", 0.2446, 0.2446, 0], ["Gd", "8j", 0.2276, 0.2276, 0.1833], ["Mn", "8j", 0.246, 0.246, 0.3975], ["O", "4e", 0, 0, 0.0981], ["O", "4e", 0, 0, 0.3761], ["O", "4g", 0.2706, 0.7294, 0], ["O", "8h", 0, 0.5, 0.1118], ["O", "8j", 0.3053, 0.3053, 0.2903]], "relaxed_in": "r²SCAN+U (U = 1.7 eV on Mn)", "starting_structure": "a measured one from the Crystallography Open Database"}, "values": {"sites": null}, "ground_state": {"method": "r²SCAN+U", "program": "dft", "energy_above_hull_meV_per_atom": 3, "magnetic_order": "antiferromagnetic", "kind_of_order_is_decided_in_this_method": false}, "notes_on_the_results": {"notes": ["The gradients are for atoms at rest. Vzz is the tensor's principal value of largest size, in 10²¹ V/m², and η its asymmetry. C_Q is the size of eQVzz/h, for ⁵⁵Mn, which has spin 5/2 and Q = +330 mb (Stone, IAEA, INDC(NDS)-0833, 2021). A site's number counts its element's sites in the structure's order. None is given as a value, since a gradient at Mn didn't settle.", "The gradient at Mn didn't settle, since its Vzz of about +0.89 changes by 0.57 on a coarser mesh of k-points.", "Vzz at other sites: Ba +9.94, Gd −12.2 (with η = 0.86, so of unsure sign), O1 +8.02, O2 +6.39, O3 +10.5, O4 +6.86, O5 −1.36.", "At another element's site that isn't called unsure, a coarser mesh of k-points may change the gradient by up to a quarter, or by 0.04 × 10²¹ V/m² where it is small.", "The remaining notes are on the crystal's structure and ground state.", "The magnetic order is undecided, since the lowest states are too close to rank with confidence.", "The electrons with a U may settle in several states, and this is the lowest that a search found in this cell.", "The crystal comes out as a metal with its U, which suits insulators: a U favours moments, and an order of charges or orbitals that would open a gap can be missed."]}, "run_times": {"this_property": ["r²SCAN+U single point with electric field gradients, 2 runs (48 atoms, spin-polarised): 3.7 min (128 k-points) and 5.2 min (243 k-points) on 16 vCPUs."]}}